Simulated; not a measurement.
{"material": "amorphous Al₅₈Sc₂₂Si₂₀ oxide", "family": "amorphous high-κ oxides", "design": {"base": "Al", "second": "Si", "second_percent": 20, "third": "Sc", "third_percent": 22, "fourth": null, "fourth_percent": 0, "nitrogen": 0}, "nominal_atomic_percent": {"Al": 22.31, "O": 61.54, "Sc": 8.46, "Si": 7.69}, "method": "One cell of this glass, which learned potentials quenched from the melt and DFT then relaxed. One cell's values scatter about the glass's. Springs kept the hot anions from pairing. So fast a quench leaves more disorder than a real glass has, and the composition may really crystallise or unmix. VASP then calculated the cells in r²SCAN+rVV10 at one k-point, without spin. A learned potential proposes how the ions follow a strain or a field, and directions in which it slides are pinned. That can leave one cell's modulus a fifth too high. The moduli are Voigt's averages, an upper bound. Neighbours are counted within 1.32 times the cation's usual distance to its three nearest anions, and their means are over the cations. The mean bond length averages each kind of bond's median. The formation energy is from the elements' crystals and molecules, with no correction. The electrons' responses are plain r²SCAN's. The spectrum is of independent electrons on a finer mesh, with the empty bands raised by HSE06's shift. Tauc's line is fitted where α is 30,000 to 200,000 per cm, and no gap is given where it ends well below the cells' lowest transitions. The index is at 633 nm, from ε∞ in a finite field, with that spectrum's dispersion.", "check_against_measurements": {"summary": "Against measurements on dense films and bulk glasses of oxides and oxynitrides, this method's mean error, and its root-mean-square error in a change, were: density 1% low and 5% (45 cases); Young's modulus 18% low and 21% (29 cases); index 1% high and 3% (34 cases); dielectric constant κ 3% low and 37% (76 cases); Tauc gap 13% low and 23% (31 cases, and 1 with no value). Over amorphous materials of all sorts, they were 1% high and 2% for 50 bond lengths, and 1% high and 13% for 53 coordination numbers. No formation energy or thermal conductivity was compared.", "properties": {"density": {"bar": "met", "least_change_taken_as_resolved": "12%"}, "Young's modulus": {"bar": "missed, with an error in a change of 21% (23% among films), against a bar of 11% and 64% for predicting no change", "least_change_taken_as_resolved": "26%"}, "refractive index": {"bar": "missed, with an error in a change of 4.1% among films, against a bar of 3.5% and 19% for predicting no change", "least_change_taken_as_resolved": "7%"}, "dielectric constant κ": {"bar": "missed, with an error in a change of 37% (45% among films), against a bar of 15% and 90% for predicting no change", "least_change_taken_as_resolved": "57%"}, "Tauc gap": {"bar": "missed, with an error in a change of 23%, against a bar of 9% and 39% for predicting no change", "least_change_taken_as_resolved": "26%"}, "mean bond length": {"bar": "missed, with an error in a change of 2.7% among films, against a bar of 2% and 22% for predicting no change", "least_change_taken_as_resolved": "4%"}, "mean coordination number": {"bar": "missed, with an error in a change of 13% (15% among films), against a bar of 10% and 69% for predicting no change", "least_change_taken_as_resolved": "17%"}}}, "atoms_in_the_cell": {"Al": 22, "O": 61, "Sc": 8, "Si": 8}, "density_g_per_cm3": 3.136, "youngs_modulus_gpa": 135.139, "mean_coordination": 4.711, "mean_bond_length_angstrom": 1.854, "formation_energy_ev_per_atom": -3.289, "static_dielectric_constant": 8.571, "refractive_index": 1.725, "tauc_gap_ev": 6.03, "bulk_modulus_gpa": 109.879, "shear_modulus_gpa": 52.177, "electronic_dielectric_constant": 2.923, "hse06_gap_between_levels_at_gamma_ev": 5.591, "failures": [], "structure_from_the_learned_potential": {"cubic_cell_side_angstrom": 10.472, "positions_angstrom": {"Al": [[4.075, 5.489, 7.578], [9.175, 8.271, 8.424], [4.192, 7.421, 10.377], [2.927, 3.299, 5.246], [0.448, 5.605, 7.493], [0.231, 1.817, 4.126], [9.342, 5.25, 5.363], [8.41, 3.762, 8.273], [6.076, 9.877, 6.655], [1.13, 10.406, 1.826], [1.872, 8.058, 8.227], [6.586, 9.685, 9.906], [7.554, 8.047, 4.48], [0.204, 0.183, 7.104], [8.029, 3.02, 3.58], [7.725, 0.181, 3.758], [3.622, 6.857, 2.685], [4.665, 9.423, 4.331], [7.079, 6.758, 6.75], [7.353, 1.616, 1.3], [1.641, 2.733, 1.257], [9.404, 4.048, 0.771]], "O": [[1.547, 9.79, 7.91], [0.098, 10.218, 0.431], [8.387, 9.015, 9.927], [9.947, 6.292, 3.235], [2.836, 2.224, 6.605], [7.51, 6.989, 2.708], [1.484, 2.154, 10.039], [4.008, 1.339, 8.901], [9.46, 3.945, 4.208], [6.711, 1.605, 3.012], [1.217, 4.294, 8.345], [2.98, 8.481, 9.549], [8.783, 5.716, 0.787], [5.323, 10.41, 0.61], [4.686, 6.08, 9.204], [0.848, 8.278, 5.538], [9.559, 8.143, 1.494], [7.496, 0.93, 10.17], [4.532, 9.987, 5.93], [8.981, 1.493, 3.981], [9.632, 3.424, 9.566], [0.556, 4.1, 1.464], [3.516, 6.069, 1.0], [3.547, 4.844, 5.889], [2.347, 5.936, 3.498], [0.868, 9.386, 3.15], [5.723, 5.685, 6.743], [0.243, 7.223, 8.371], [7.12, 3.256, 5.291], [9.36, 9.588, 7.37], [3.619, 8.022, 4.147], [1.429, 3.095, 4.416], [6.194, 10.305, 8.319], [0.962, 1.563, 2.438], [3.997, 3.852, 8.489], [9.23, 4.842, 7.158], [4.355, 3.071, 4.213], [0.252, 1.801, 7.764], [5.137, 6.104, 3.415], [8.487, 2.925, 1.704], [2.703, 10.461, 1.01], [5.778, 2.654, 0.718], [6.999, 4.213, 9.159], [0.592, 5.643, 5.7], [8.956, 9.176, 4.342], [6.754, 8.333, 6.124], [5.919, 8.028, 10.134], [0.426, 0.37, 5.283], [2.664, 6.731, 7.356], [4.084, 8.296, 1.614], [3.302, 3.164, 1.454], [5.463, 2.309, 7.049], [8.241, 10.407, 1.862], [7.877, 2.231, 7.632], [7.94, 7.009, 8.233], [7.063, 0.603, 5.663], [4.21, 0.149, 3.021], [6.432, 9.278, 3.782], [6.883, 4.408, 3.242], [6.043, 5.48, 0.987], [8.014, 6.42, 5.269]], "Sc": [[4.762, 2.147, 2.512], [2.29, 6.923, 5.274], [2.533, 0.13, 9.432], [0.789, 4.801, 3.388], [6.776, 6.192, 9.717], [4.39, 4.415, 0.181], [6.202, 1.968, 9.21], [5.483, 4.602, 4.942]], "Si": [[4.156, 9.895, 1.558], [0.141, 9.323, 4.574], [9.045, 6.752, 2.027], [9.153, 9.548, 0.81], [6.936, 2.062, 6.334], [6.418, 5.736, 2.503], [3.945, 2.416, 7.701], [0.613, 2.891, 8.86]]}}, "structure_relaxed_by_dft": {"cubic_cell_side_angstrom": 10.448, "positions_angstrom": {"Al": [[4.076, 5.491, 7.552], [9.162, 8.259, 8.413], [4.177, 7.416, 10.35], [2.966, 3.292, 5.232], [0.405, 5.599, 7.43], [0.145, 1.946, 4.144], [9.342, 5.234, 5.217], [8.377, 3.772, 8.208], [6.059, 9.823, 6.67], [1.129, 10.425, 1.855], [1.874, 8.061, 8.194], [6.591, 9.651, 9.919], [7.514, 8.015, 4.469], [0.18, 0.217, 7.091], [8.002, 2.963, 3.556], [7.68, 0.146, 3.748], [3.628, 6.859, 2.672], [4.641, 9.418, 4.347], [7.095, 6.708, 6.736], [7.324, 1.585, 1.292], [1.621, 2.732, 1.235], [9.365, 4.027, 0.753]], "O": [[1.524, 9.795, 7.902], [0.116, 10.167, 0.453], [8.385, 8.941, 9.943], [9.798, 6.116, 3.309], [2.828, 2.225, 6.593], [7.465, 7.002, 2.682], [1.466, 2.166, 9.994], [3.997, 1.341, 8.901], [9.544, 3.752, 4.234], [6.673, 1.592, 2.993], [1.211, 4.324, 8.306], [2.966, 8.486, 9.532], [8.746, 5.691, 0.8], [5.343, 10.397, 0.65], [4.683, 6.082, 9.178], [0.845, 8.292, 5.539], [9.592, 8.079, 1.555], [7.508, 0.913, 10.141], [4.509, 9.949, 5.958], [8.918, 1.428, 3.949], [9.594, 3.45, 9.517], [0.548, 4.113, 1.425], [3.521, 6.064, 0.992], [3.562, 4.843, 5.866], [2.323, 5.974, 3.458], [0.879, 9.387, 3.164], [5.735, 5.645, 6.744], [0.247, 7.215, 8.316], [7.125, 3.22, 5.26], [9.313, 9.596, 7.377], [3.632, 8.004, 4.14], [1.509, 3.098, 4.356], [6.181, 10.26, 8.329], [0.894, 1.608, 2.424], [3.984, 3.855, 8.47], [9.185, 4.833, 7.063], [4.399, 3.078, 4.203], [0.228, 1.843, 7.715], [5.12, 6.055, 3.401], [8.464, 2.897, 1.693], [2.706, 0.049, 1.029], [5.766, 2.64, 0.703], [6.976, 4.209, 9.123], [0.601, 5.633, 5.646], [8.924, 9.133, 4.333], [6.742, 8.287, 6.123], [5.91, 8.005, 10.151], [0.384, 0.427, 5.283], [2.707, 6.763, 7.32], [4.054, 8.295, 1.609], [3.278, 3.172, 1.45], [5.451, 2.309, 7.032], [8.196, 10.33, 1.86], [7.861, 2.218, 7.613], [7.941, 6.985, 8.223], [7.024, 0.572, 5.657], [4.188, 0.161, 3.045], [6.39, 9.244, 3.782], [6.957, 4.431, 3.254], [6.034, 5.43, 0.982], [7.97, 6.373, 5.223]], "Sc": [[4.736, 2.149, 2.492], [2.29, 6.937, 5.26], [2.509, 0.148, 9.424], [0.858, 4.767, 3.348], [6.769, 6.18, 9.703], [4.368, 4.405, 0.163], [6.205, 1.955, 9.191], [5.518, 4.595, 4.945]], "Si": [[4.147, 9.891, 1.574], [0.129, 9.348, 4.58], [9.004, 6.703, 2.059], [9.156, 9.478, 0.846], [6.92, 2.036, 6.317], [6.408, 5.714, 2.491], [3.935, 2.413, 7.693], [0.602, 2.921, 8.818]]}}, "run_times": ["melt and quench on the learned potential PET-MAD-S 1.6, 6 runs (99 to 104 atoms): 4,515 to 9,089 s each on 4 vCPUs (AMD EPYC).", "r²SCAN+rVV10 relaxation in VASP, 6 runs (99 to 104 atoms): 271 to 1,099 s each on 16 vCPUs (AMD EPYC, Intel Xeon).", "r²SCAN response to a field in VASP, 4 runs (99 to 104 atoms): 768 to 1,980 s each on 16 vCPUs (AMD EPYC, Intel Xeon).", "r²SCAN+rVV10 force constants in VASP, 4 runs (99 to 104 atoms): 465 to 578 s each on 16 vCPUs (AMD EPYC, Intel Xeon).", "r²SCAN+rVV10 elastic constants in VASP, 6 runs (99 to 104 atoms): 606 to 1,237 s each on 16 vCPUs (AMD EPYC, Intel Xeon).", "HSE06 levels in VASP, 4 runs (99 to 104 atoms): 117 to 178 s each on 16 vCPUs (AMD EPYC, Intel Xeon).", "r²SCAN optical spectrum in VASP, 4 runs (99 to 104 atoms): 389 to 767 s each on 16 vCPUs (AMD EPYC, Intel Xeon)."]}